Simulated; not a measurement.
{"formula": "LiYCu2P2", "space_group": "P-3m1", "property": "electron–phonon coupling and superconductivity", "method": {"name": "Harmonic phonons and their coupling to the electrons by linear response in r²SCAN, without spin–orbit coupling, and then the isotropic Eliashberg equations, with an assumed μ* of 0.13, the conventional value (arXiv:cond-mat/9604124), which we take at the phonons' root mean square energy", "program": "dft", "known_error": "In our tests on 39 superconductors it gave 0.3 to 5.5 times the measured transition temperature, and typically 1.3 times, on 20 its λ was typically 1.5 times the value inferred from experiment, and a few metals that hardly superconduct, or don't, got transitions of up to 12 K."}, "notes": ["The mesh of phonons stands for a supercell 12 Å wide. The electrons' smearing of 0.4 eV, with which the phonons were calculated, can hide a weak charge-density wave. For the sums over the Fermi surface, the phonons and their coupling were interpolated onto a much denser mesh.", "A transition temperature of zero means that none was found down to 0.1 K."], "values": {"electron_phonon_coupling_lambda": 0.11, "lambda_by_the_element_that_moves": {"Li": 0.0, "Y": 0.02, "Cu": 0.05, "P": 0.03}, "three_lowest_branches_share_of_lambda_percent": 28, "most_strongly_coupled_share_of_the_zone_that_gives_half_of_lambda_percent": 9, "superconducting_temperature_K": 0.0, "superconducting_temperature_at_other_mu_star_K": {"0.10": 0, "0.16": 0}, "superconducting_temperature_anisotropic_K": 0.0, "sommerfeld_coefficient_with_phonon_enhancement_mJ_per_K2_per_mol_of_formula_units": 0.8, "states_of_both_spins_at_fermi_level_per_eV_per_atom": 0.05, "plasma_energy_eV": 1.8, "root_mean_square_fermi_speed_1e6_m_per_s": 0.61, "coupling_weighted_logarithmic_mean_phonon_energy_meV": 16, "coupling_weighted_root_mean_square_phonon_energy_meV": 23, "lambda_times_mean_square_phonon_energy_meV2": 59, "phonon_energy_below_which_half_of_lambda_lies_meV": 17, "highest_phonon_energy_meV": 49}, "structure": {"cell": {"a": 3.964, "c": 6.599}, "sites": [["Li", "1a", 0, 0, 0], ["Y", "1b", 0, 0, 0.5], ["Cu", "2d", "1/3", "2/3", 0.1689], ["P", "2d", "1/3", "2/3", 0.7634]], "relaxed_in": "r²SCAN", "starting_structure": "a calculated one from the Materials Project"}, "ground_state": {"method": "r²SCAN", "program": "dft", "energy_above_hull_meV_per_atom": 0, "magnetic_order": "none"}, "notes_on_the_results": {"notes": ["With an eighth of the points on the mesh for the Fermi surface, λ comes out 1% higher. The full mesh's density of states is within 3% of the converged one. The phonons' own mesh wasn't refined. At q = (0.5, 0, 0) and q = (0.5, 0, 0.5) in the reciprocal axes of the cell that is given, where a distortion would double the primitive cell, the phonons are merely interpolated, so an instability there could be missed."]}, "run_times": {"this_property": ["r²SCAN single point, 2 runs (6 atoms): 4 s (144 k-points) and 7 s (1,176 k-points) on 4 vCPUs (AMD EPYC).", "r²SCAN relaxation (6 atoms, 450 k-points, 2 steps): 14 s on 4 vCPUs (Intel Xeon).", "r²SCAN DFPT electron–phonon coupling with its ground state, Boltzmann resistivity and Eliashberg equations (6 atoms, 486 k-points, 18-point q-mesh, 9,216-point fine k- and q-mesh): 15 min on 60 vCPUs (Intel Xeon).", "Together these used 15 vCPU-hours."]}}